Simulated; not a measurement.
{"material": "Fd-3m TiW(110) [bcc (110)] on I4/m Zr₅Te₄(100)", "family": "joints between two conductors", "design": {"substrate": "Zr5Te4", "film": "TiW", "fit": 1}, "method": "One abrupt interface between two stoichiometric slabs in vacuum, at 0 K, with the film strained to the substrate. Indices are on the axes of each space group's standard setting. Each crystal was relaxed beforehand in r²SCAN+rVV10 in VASP. The learned potential PET-MAD ranked its faces and endings, and with D3 chose the arrangement, and but for magnetic metals and some other magnets set the film's thinning and inner displacements and each slab's far face, which DFT holds as they are. r²SCAN+rVV10 in our DFT code (PAW, 480 eV, dipole correction) relaxed up to 6 Å on each side of the interface, and the same atoms of each slab alone, for up to three pairs of endings. The values are those of the pair with the highest work of separation less the cost of its two cuts, which is the potential's less what the bare slabs gain in DFT.", "check_against_measurements": {"summary": "The works were compared with published values for 30 pairs. The 6 pairs of solid elements, whose values rest on estimated surface energies, were 0.27 J/m² off (root mean square), but the 24 of a metal on a carbide, nitride or boride, mostly measured as liquid drops and then raised by 28% (the median by which the solid metals' calculated surface energies exceed their liquids' measured surface tensions), were 1.3 J/m² too high on average, and their differences hardly beat predicting none (1.15 against 1.26 J/m²). The work functions of 41 faces, nearly all of elements, were 0.31 eV off, and 0.11 eV too low on average. Works between other compounds, and the distance, are unchecked. About a fifth of the library was added after this comparison: most of its magnets, ordered alloys and semimetals, every crystal of over 24 atoms, and those with Pr, Nd or a noble gas.", "properties": {"work of separation": {"bar": "missed, with an error in a change of 1.18 J/m², against a bar of 0.45 and 1.44 for predicting no change", "least_change_taken_as_resolved": "1.45 J/m²"}, "contact potential": {"bar": "missed, with an error in a change of 0.41 eV, against a bar of 0.30 and 0.82 for predicting no change", "least_change_taken_as_resolved": "0.45 eV"}}}, "warnings": ["TiW is a small ordered cell, which stands for a crystal whose mixed atoms are usually disordered.", "Nothing tests how far the two crystals would react in time, or whether this interface could be grown. Other faces, endings or oxygen contents can give very different values."], "caution": "Some of these results are doubtful; see the notes after them.", "substrate": {"formula": "Zr5Te4", "space_group": "I4/m", "lattice_lengths_A": [10.804, 10.804, 3.87], "face": "(100)", "cells_in_the_ending": 1, "outer_planes_before_relaxing": "Te, Zr at 1.0 Å, Zr at 1.6 Å, Te at 2.5 Å", "on_the_relaxed_bare_face": "each element's outermost atom lies at a depth of 0.0 Å for Te and 1.1 Å for Zr", "bare_work_function_eV": 3.48}, "film": {"formula": "TiW", "space_group": "Fd-3m", "lattice_lengths_A": [6.341, 6.341, 6.341], "face": "(110)", "cells_in_the_ending": 1, "outer_planes_before_relaxing": "Ti₂W₂, Ti₂W₂ at 2.2 Å", "on_the_relaxed_bare_face": "each element's outermost atom lies at a depth of 0.0 Å for Ti and 0.2 Å for W", "note": "The lattice lengths are the unstrained crystal's, and the bare levels the strained film's.", "bare_work_function_eV": 4.65}, "fit": "3 cells of TiW(110) on 2 of Zr₅Te₄(100), with [1-1-2] along [001], in 83.6 Å² and 126 atoms; the film is strained by −0.4% and −1.6% in the plane and +1.1% along its normal", "values": {"work_of_separation_J_per_m2": 1.74, "shortest_distance_across_A": 2.62, "contact_potential_eV": 1.17}, "standard_errors": {}, "definitions": {"work_of_separation_J_per_m2": "The energy to part the interface into two relaxed slabs, with the film still strained.", "shortest_distance_across_A": "The shortest distance between an atom of the substrate and one of the film.", "contact_potential_eV": "The film's work function less the substrate's, on the bare faces that join."}, "search": ["the learned potential PET-MAD, with D3's dispersion, relaxed 32 placings, and has a work of separation of 1.96 J/m² for this one", "Zr₅Te₄ ends, before relaxing and in one cell of its face, in Te, Zr at 1.0 Å, Zr at 1.6 Å, Te at 2.5 Å", "TiW ends, before relaxing and in one cell of its face, in Ti₂W₂, Ti₂W₂ at 2.2 Å", "TiW's indices are on its ordered cell's axes, and its (110) is the (110) face of its parent bcc"], "other_endings": [], "bonding": "shortest distance across 2.62 Å (W–Zr, the film's atom first); contacts within 1.17 times their covalent radii and 0.7 Å of both atoms' shortest: W–Zr 7.2 per nm² at 2.62–3.37 Å, Ti–Te 7.2 per nm² at 2.67–3.34 Å, W–Te 2.4 per nm² at 2.74–2.77 Å, Ti–Zr 6.0 per nm² at 2.99–3.40 Å", "structure": {"cell_A": [[7.739, 0.0, 0.0], [0.0, 10.804, 0.0], [0.0, 0.0, 43.2]], "symbols": "Te Zr Zr Te Zr Te Zr Zr Te Te Zr Zr Te Zr Te Zr Zr Te Te Zr Zr Te Zr Te Zr Zr Te Te Zr Zr Te Zr Te Zr Zr Te Te Zr Zr Te Zr Te Zr Zr Te Te Zr Zr Te Zr Te Zr Zr Te Ti Ti W W Ti Ti W W Ti Ti W W Ti Ti W W Ti Ti W W Ti Ti W W Ti Ti W W Ti Ti W W Ti Ti W W Ti Ti W W Ti Ti W W Ti Ti W W Ti Ti W W Ti Ti W W Ti Ti W W Ti Ti W W Ti Ti W W Ti Ti W W", "substrate_atoms": 54, "positions_from_the_learned_potential_A": [[3.87, 10.2, 6.8], [1.93, 1.25, 7.94], [1.93, 8.9, 8.57], [3.87, 3.03, 9.2], [7.74, 10.79, 9.88], [7.74, 7.7, 10.38], [1.93, 2.08, 11.24], [1.93, 9.36, 11.89], [1.93, 4.84, 12.22], [0.0, 0.56, 12.88], [0.0, 6.83, 13.19], [0.0, 3.34, 13.82], [1.93, 8.44, 14.69], [1.93, 5.4, 15.25], [1.93, 2.36, 15.8], [0.0, 7.46, 16.67], [0.0, 3.97, 17.31], [3.87, 10.25, 17.61], [1.95, 5.96, 18.26], [1.95, 1.45, 18.6], [1.94, 8.72, 19.24], [3.95, 3.03, 20.14], [7.65, 0.12, 20.74], [7.72, 7.78, 21.19], [1.98, 2.45, 22.26], [1.73, 9.54, 22.72], [6.93, 2.14, 22.97], [7.74, 10.2, 6.8], [5.8, 1.25, 7.94], [5.8, 8.9, 8.57], [7.74, 3.03, 9.2], [3.87, 10.79, 9.88], [3.87, 7.7, 10.38], [5.8, 2.08, 11.24], [5.8, 9.36, 11.89], [5.8, 4.84, 12.22], [3.87, 0.56, 12.88], [3.87, 6.83, 13.19], [3.87, 3.34, 13.82], [5.8, 8.44, 14.69], [5.8, 5.4, 15.25], [5.8, 2.36, 15.8], [3.87, 7.46, 16.67], [3.87, 3.97, 17.31], [7.74, 10.25, 17.61], [5.79, 5.97, 18.28], [5.82, 1.43, 18.59], [5.75, 8.74, 19.27], [0.08, 3.12, 20.0], [3.8, 10.75, 20.47], [3.7, 7.58, 21.46], [4.4, 4.79, 22.76], [5.78, 9.13, 22.82], [3.98, 0.61, 23.11], [1.86, 0.36, 36.4], [1.82, 3.09, 36.4], [7.0, 4.88, 36.21], [6.99, 2.18, 36.21], [0.56, 3.97, 34.09], [5.71, 3.08, 34.09], [0.56, 1.27, 34.13], [3.12, 2.18, 34.13], [1.84, 0.37, 31.85], [1.84, 3.08, 31.85], [7.0, 4.88, 31.85], [7.0, 2.17, 31.85], [0.54, 3.98, 29.56], [5.71, 3.08, 29.58], [0.55, 1.29, 29.6], [3.13, 2.19, 29.59], [1.87, 0.39, 27.4], [1.8, 3.1, 27.3], [7.0, 4.86, 27.26], [7.01, 2.19, 27.29], [0.51, 3.98, 24.87], [5.64, 3.18, 25.09], [0.66, 1.22, 25.12], [3.11, 2.25, 25.1], [4.43, 3.97, 36.4], [4.4, 6.69, 36.4], [1.84, 8.48, 36.21], [1.83, 5.78, 36.21], [3.14, 7.58, 34.09], [0.55, 6.68, 34.09], [3.14, 4.87, 34.13], [5.7, 5.78, 34.13], [4.42, 3.98, 31.85], [4.42, 6.68, 31.85], [1.84, 8.48, 31.85], [1.84, 5.78, 31.85], [3.13, 7.57, 29.58], [0.56, 6.66, 29.57], [3.11, 4.88, 29.57], [5.71, 5.76, 29.58], [4.4, 3.99, 27.34], [4.37, 6.68, 27.31], [1.87, 8.45, 27.34], [1.81, 5.78, 27.23], [3.24, 7.5, 24.68], [0.49, 6.8, 24.79], [3.05, 4.88, 25.06], [5.66, 5.77, 25.14], [7.01, 7.57, 36.4], [6.98, 10.29, 36.4], [4.42, 1.27, 36.21], [4.41, 9.38, 36.21], [5.72, 0.37, 34.09], [3.13, 10.28, 34.09], [5.72, 8.47, 34.13], [0.54, 9.38, 34.13], [7.0, 7.58, 31.85], [7.0, 10.28, 31.85], [4.42, 1.27, 31.85], [4.42, 9.38, 31.85], [5.72, 0.38, 29.6], [3.14, 10.29, 29.62], [5.72, 8.47, 29.62], [0.56, 9.37, 29.61], [7.04, 7.53, 27.37], [7.05, 10.29, 27.39], [4.45, 1.29, 27.34], [4.44, 9.39, 27.44], [5.82, 0.38, 25.14], [3.16, 10.14, 25.3], [5.76, 8.44, 25.34], [0.55, 9.39, 25.22]], "relaxed_positions_A": [[3.87, 10.2, 6.8], [1.93, 1.25, 7.94], [1.93, 8.9, 8.57], [3.87, 3.03, 9.2], [7.74, 10.79, 9.88], [7.74, 7.7, 10.38], [1.93, 2.08, 11.24], [1.93, 9.36, 11.89], [1.93, 4.84, 12.22], [0.0, 0.56, 12.88], [0.0, 6.83, 13.19], [0.0, 3.34, 13.82], [1.93, 8.44, 14.69], [1.93, 5.4, 15.25], [1.93, 2.36, 15.8], [0.0, 7.46, 16.67], [0.0, 3.97, 17.31], [3.87, 10.25, 17.61], [1.95, 5.96, 18.26], [1.96, 1.47, 18.59], [1.94, 8.71, 19.21], [3.95, 3.04, 20.16], [7.68, 0.13, 20.76], [7.73, 7.76, 21.18], [1.97, 2.41, 22.27], [1.72, 9.54, 22.72], [6.93, 2.19, 23.01], [7.74, 10.2, 6.8], [5.8, 1.25, 7.94], [5.8, 8.9, 8.57], [7.74, 3.03, 9.2], [3.87, 10.79, 9.88], [3.87, 7.7, 10.38], [5.8, 2.08, 11.24], [5.8, 9.36, 11.89], [5.8, 4.84, 12.22], [3.87, 0.56, 12.88], [3.87, 6.83, 13.19], [3.87, 3.34, 13.82], [5.8, 8.44, 14.69], [5.8, 5.4, 15.25], [5.8, 2.36, 15.8], [3.87, 7.46, 16.67], [3.87, 3.97, 17.31], [7.74, 10.25, 17.61], [5.79, 5.97, 18.27], [5.83, 1.46, 18.59], [5.76, 8.73, 19.25], [0.07, 3.11, 20.01], [3.8, 10.78, 20.49], [3.69, 7.59, 21.43], [4.43, 4.88, 22.79], [5.78, 9.1, 22.83], [4.0, 0.58, 23.14], [1.85, 0.36, 36.43], [1.82, 3.09, 36.43], [7.0, 4.87, 36.24], [6.99, 2.17, 36.24], [0.55, 3.97, 34.11], [5.7, 3.08, 34.12], [0.56, 1.27, 34.16], [3.12, 2.18, 34.16], [1.84, 0.37, 31.88], [1.84, 3.07, 31.88], [7.0, 4.87, 31.88], [7.0, 2.17, 31.88], [0.54, 3.97, 29.58], [5.7, 3.09, 29.61], [0.55, 1.28, 29.61], [3.13, 2.18, 29.61], [1.87, 0.38, 27.4], [1.79, 3.09, 27.33], [7.01, 4.85, 27.31], [6.99, 2.18, 27.35], [0.51, 3.99, 24.9], [5.58, 3.18, 25.13], [0.66, 1.2, 25.13], [3.07, 2.22, 25.12], [4.43, 3.96, 36.43], [4.4, 6.69, 36.43], [1.84, 8.47, 36.24], [1.83, 5.77, 36.24], [3.13, 7.57, 34.11], [0.54, 6.68, 34.12], [3.14, 4.87, 34.16], [5.7, 5.78, 34.16], [4.42, 3.97, 31.88], [4.42, 6.67, 31.88], [1.84, 8.47, 31.88], [1.84, 5.77, 31.88], [3.12, 7.55, 29.61], [0.56, 6.66, 29.59], [3.12, 4.86, 29.61], [5.7, 5.77, 29.61], [4.4, 3.98, 27.39], [4.35, 6.66, 27.33], [1.87, 8.43, 27.37], [1.8, 5.78, 27.26], [3.19, 7.47, 24.72], [0.46, 6.76, 24.81], [3.05, 4.86, 25.1], [5.67, 5.79, 25.19], [7.01, 7.56, 36.43], [6.98, 10.29, 36.43], [4.42, 1.27, 36.24], [4.41, 9.38, 36.24], [5.71, 0.37, 34.11], [3.12, 10.28, 34.12], [5.71, 8.47, 34.16], [0.54, 9.38, 34.16], [7.0, 7.57, 31.88], [7.0, 10.27, 31.88], [4.42, 1.27, 31.88], [4.42, 9.37, 31.88], [5.72, 0.39, 29.65], [3.14, 10.27, 29.63], [5.71, 8.46, 29.64], [0.55, 9.37, 29.64], [7.04, 7.52, 27.37], [7.03, 10.28, 27.42], [4.44, 1.27, 27.38], [4.43, 9.38, 27.46], [5.85, 0.38, 25.17], [3.12, 10.09, 25.31], [5.75, 8.43, 25.36], [0.51, 9.38, 25.23]], "largest_force_eV_per_A": 0.037}, "notes_on_the_results": {"warnings": ["The joined cell has rearranged, moving an atom of Zr in Zr₅Te₄ by 3.2 Å, and another search could end elsewhere."]}, "run_times": ["structure search with the learned potential PET-MAD and D3 (126 atoms): 241 s on 16 vCPUs (AMD EPYC).", "r²SCAN+rVV10 relaxation of a slab in our DFT code, 3 runs (54 to 126 atoms): 108 to 350 s each on 16 vCPUs (Intel Xeon).", "r²SCAN+rVV10 single point of a slab in our DFT code, 3 runs (54 to 126 atoms): 75 to 346 s each on 16 vCPUs (AMD EPYC, Intel Xeon)."]}